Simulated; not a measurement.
{"formula": "Cu5Zn6", "space_group": "Immm", "property": "electric field gradients and quadrupole couplings", "method": {"name": "r²SCAN", "program": "dft", "known_error": "In our tests on 74 crystals, 83 quadrupole couplings of various elements lay typically 10% from the measured ones, and within 25% four times in five, though small ones can be far off."}, "caution": "Some of these results are doubtful; see the notes after them.", "structure": {"cell": {"a": 4.019, "b": 6.042, "c": 11.8}, "sites": [["Cu", "2a", 0, 0, 0], ["Cu", "4i", 0, 0, 0.3174], ["Cu", "4j", 0.5, 0, 0.1631], ["Zn", "4h", 0, 0.2223, 0.5], ["Zn", "8l", 0, 0.2714, 0.1544]], "relaxed_in": "r²SCAN", "starting_structure": "a calculated one from the Alexandria database"}, "values": {"sites": null}, "ground_state": {"method": "r²SCAN", "program": "dft", "energy_above_hull_meV_per_atom": 37, "magnetic_order": "none"}, "notes_on_the_results": {"notes": ["The gradients are for atoms at rest. Vzz is the tensor's principal value of largest size, in 10²¹ V/m², and η its asymmetry. C_Q is the size of eQVzz/h, for ⁶³Cu, which has spin 3/2 and Q = −220 mb (Stone, IAEA, INDC(NDS)-0833, 2021). A site's number counts its element's sites in the structure's order. None is given as a value, since a gradient at Cu didn't settle.", "The gradient at Cu1 didn't settle, since its Vzz of about −0.31 changes by 0.14 on a coarser mesh of k-points.", "At Cu2, Vzz = ±1.36 and η = 1.00, so ⁶³Cu has C_Q = 7.25 MHz and its NQR line at 4.19 MHz. A coarser mesh of k-points changes it by 10%.", "At Cu3, Vzz = +0.97 along b and η = 0.40, so ⁶³Cu has C_Q = 5.14 MHz and its NQR line at 2.64 MHz.", "By Löwdin's projections, Cu2's d orbitals hold 9.83 electrons, and dxy + dx²−y² − (dxz + dyz)/2 − dz² is +0.01, with z along the axis of Vzz; Cu3's d orbitals hold 9.82 electrons, and dxy + dx²−y² − (dxz + dyz)/2 − dz² is −0.01, with z along the axis of Vzz. These counts move charge from anions to cations, so they compare only between sites with like neighbours, and to about 0.03 electron. A positive imbalance makes Vzz more positive, but uneven p orbitals, which aren't counted, often outweigh it.", "Vzz at other sites: Zn1 −2.68, Zn2 +3.72.", "At another element's site that isn't called unsure, a coarser mesh of k-points may change the gradient by up to a quarter, or by 0.04 × 10²¹ V/m² where it is small."]}, "run_times": {"this_property": ["r²SCAN single point with electric field gradients (11 atoms, 1,296 k-points): 22 s on 16 vCPUs (AMD EPYC).", "r²SCAN single point with electric field gradients (11 atoms, 648 k-points): 39 s on 4 vCPUs (AMD EPYC).", "r²SCAN single point (11 atoms, 648 k-points): 54 s on 4 vCPUs (AMD EPYC).", "Together these used 12 vCPU-minutes."]}}